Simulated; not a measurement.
{"formula": "Y6NbO12", "space_group": "R-3", "property": "shifts of the vibrations at Γ with pressure", "method": {"name": "harmonic modes at Γ, from force constants by displacements in r²SCAN, in cells with 2% less and more volume, with the shape and atoms relaxed, in the same magnetic order", "program": "The DFT code, with our own scripts for the modes and their slopes", "known_error": "In our only test on a metal, Sb, the slope was nearly twice the measured one, while in 14 insulators without moments, half of 62 measured slopes, all under 10 cm⁻¹ per GPa, were met within 0.4."}, "notes": ["A Grüneisen parameter is −d ln ν/d ln V, and a slope is that times the frequency over the bulk modulus, both at zero pressure and 0 K.", "In our tests, two codes' Grüneisen parameters differed by up to 0.15 for lines above 170 cm⁻¹, and mostly by up to 0.4 for those from 90 to 150, and none under 90 was compared. For a line near 90 cm⁻¹ that pressure softens fast, they were −5.9 and −4.4.", "In our tests on 20 non-magnetic metals in r²SCAN, 1.5 times the k-points along each axis changed the highest line's Grüneisen parameter by 3% or less in 18, and by 10 and 14% in the other two.", "The k-points can move a metal's low modes far: in our tests a denser mesh raised one by half in one metal, and made a large imaginary one real in another.", "The remaining notes are on the crystal's structure and ground state.", "r²SCAN can give a metal moments that are too large, or that the real one lacks, and can choose the wrong order."], "caution": "Some of these results are doubtful; see the notes after them.", "values": {"highest_mode_slope_cm-1_per_GPa": 5.3, "highest_mode_gruneisen_parameter": 1.17, "least_gruneisen_parameter_of_modes_from_50_cm-1": 1.0, "modes": [{"frequency_cm-1": 82, "symmetry": "Eg", "allowed_in": "Raman", "gruneisen_parameter": 1.6, "slope_cm-1_per_GPa": 0.8, "kinetic_energy_and_motion": "Y 80%, O 20%"}, {"frequency_cm-1": 128, "symmetry": "Eg", "allowed_in": "Raman", "gruneisen_parameter": 1.3, "slope_cm-1_per_GPa": 1.1, "kinetic_energy_and_motion": "Y 89%"}, {"frequency_cm-1": 131, "symmetry": "Au", "allowed_in": "infrared", "gruneisen_parameter": 2.1, "slope_cm-1_per_GPa": 1.7, "kinetic_energy_and_motion": "Y 88%"}, {"frequency_cm-1": 141, "symmetry": "Eu", "allowed_in": "infrared", "gruneisen_parameter": 2.5, "slope_cm-1_per_GPa": 2.2, "kinetic_energy_and_motion": "Y 77%"}, {"frequency_cm-1": 152, "symmetry": "Ag", "allowed_in": "Raman", "gruneisen_parameter": 2.1, "slope_cm-1_per_GPa": 1.9, "kinetic_energy_and_motion": "Y 92%"}, {"frequency_cm-1": 159, "symmetry": "Eu", "allowed_in": "infrared", "gruneisen_parameter": 1.9, "slope_cm-1_per_GPa": 1.9, "kinetic_energy_and_motion": "Y 72%"}, {"frequency_cm-1": 161, "symmetry": "Ag", "allowed_in": "Raman", "gruneisen_parameter": 1.4, "slope_cm-1_per_GPa": 1.4, "kinetic_energy_and_motion": "Y 96%"}, {"frequency_cm-1": 184, "symmetry": "Eu", "allowed_in": "infrared", "gruneisen_parameter": 2.59, "slope_cm-1_per_GPa": 2.9, "kinetic_energy_and_motion": "O 60%, Y 36%"}, {"frequency_cm-1": 195, "symmetry": "Au", "allowed_in": "infrared", "gruneisen_parameter": 1.0, "slope_cm-1_per_GPa": 1.2, "kinetic_energy_and_motion": "Nb 66%, Y 24%"}, {"frequency_cm-1": 199, "symmetry": "Eg", "allowed_in": "Raman", "gruneisen_parameter": 1.86, "slope_cm-1_per_GPa": 2.3, "kinetic_energy_and_motion": "Y 96%"}, {"frequency_cm-1": 202, "symmetry": "Ag", "allowed_in": "Raman", "gruneisen_parameter": 2.53, "slope_cm-1_per_GPa": 3.1, "kinetic_energy_and_motion": "Y 81%, O 19%"}, {"frequency_cm-1": 226, "symmetry": "Au", "allowed_in": "infrared", "gruneisen_parameter": 1.79, "slope_cm-1_per_GPa": 2.5, "kinetic_energy_and_motion": "Y 78%, O 19%"}, {"frequency_cm-1": 247, "symmetry": "Eg", "allowed_in": "Raman", "gruneisen_parameter": 2.33, "slope_cm-1_per_GPa": 3.5, "kinetic_energy_and_motion": "O 88%"}, {"frequency_cm-1": 268, "symmetry": "Eu", "allowed_in": "infrared", "gruneisen_parameter": 2.05, "slope_cm-1_per_GPa": 3.4, "kinetic_energy_and_motion": "O 67%, Y 19%"}, {"frequency_cm-1": 274, "symmetry": "Au", "allowed_in": "infrared", "gruneisen_parameter": 2.04, "slope_cm-1_per_GPa": 3.5, "kinetic_energy_and_motion": "O 77%, Y 22%"}, {"frequency_cm-1": 288, "symmetry": "Ag", "allowed_in": "Raman", "gruneisen_parameter": 1.58, "slope_cm-1_per_GPa": 2.8, "kinetic_energy_and_motion": "O 78%, Y 22%"}, {"frequency_cm-1": 314, "symmetry": "Au", "allowed_in": "infrared", "gruneisen_parameter": 1.59, "slope_cm-1_per_GPa": 3.1, "kinetic_energy_and_motion": "O 93%"}, {"frequency_cm-1": 318, "symmetry": "Eu", "allowed_in": "infrared", "gruneisen_parameter": 1.88, "slope_cm-1_per_GPa": 3.7, "kinetic_energy_and_motion": "O 60%, Nb 27%"}, {"frequency_cm-1": 326, "symmetry": "Eg", "allowed_in": "Raman", "gruneisen_parameter": 1.62, "slope_cm-1_per_GPa": 3.2, "kinetic_energy_and_motion": "O 88%"}, {"frequency_cm-1": 340, "symmetry": "Eu", "allowed_in": "infrared", "gruneisen_parameter": 1.7, "slope_cm-1_per_GPa": 3.6, "kinetic_energy_and_motion": "O 87%"}, {"frequency_cm-1": 341, "symmetry": "Ag", "allowed_in": "Raman", "gruneisen_parameter": 1.63, "slope_cm-1_per_GPa": 3.4, "kinetic_energy_and_motion": "O 100%"}, {"frequency_cm-1": 346, "symmetry": "Eg", "allowed_in": "Raman", "gruneisen_parameter": 1.69, "slope_cm-1_per_GPa": 3.6, "kinetic_energy_and_motion": "O 91%"}, {"frequency_cm-1": 360, "symmetry": "Au", "allowed_in": "infrared", "gruneisen_parameter": 2.1, "slope_cm-1_per_GPa": 4.7, "kinetic_energy_and_motion": "O 87%"}, {"frequency_cm-1": 376, "symmetry": "Au", "allowed_in": "infrared", "gruneisen_parameter": 1.13, "slope_cm-1_per_GPa": 2.6, "kinetic_energy_and_motion": "O 92%"}, {"frequency_cm-1": 395, "symmetry": "Eu", "allowed_in": "infrared", "gruneisen_parameter": 1.46, "slope_cm-1_per_GPa": 3.5, "kinetic_energy_and_motion": "O 85%"}, {"frequency_cm-1": 397, "symmetry": "Ag", "allowed_in": "Raman", "gruneisen_parameter": 1.2, "slope_cm-1_per_GPa": 2.9, "kinetic_energy_and_motion": "O 99%"}, {"frequency_cm-1": 426, "symmetry": "Eg", "allowed_in": "Raman", "gruneisen_parameter": 1.08, "slope_cm-1_per_GPa": 2.8, "kinetic_energy_and_motion": "O 99%"}, {"frequency_cm-1": 434, "symmetry": "Ag", "allowed_in": "Raman", "gruneisen_parameter": 1.4, "slope_cm-1_per_GPa": 3.7, "kinetic_energy_and_motion": "O 98%"}, {"frequency_cm-1": 453, "symmetry": "Au", "allowed_in": "infrared", "gruneisen_parameter": 1.78, "slope_cm-1_per_GPa": 5.0, "kinetic_energy_and_motion": "O 98%"}, {"frequency_cm-1": 486, "symmetry": "Ag", "allowed_in": "Raman", "gruneisen_parameter": 1.4, "slope_cm-1_per_GPa": 4.2, "kinetic_energy_and_motion": "O 96%"}, {"frequency_cm-1": 495, "symmetry": "Eu", "allowed_in": "infrared", "gruneisen_parameter": 1.5, "slope_cm-1_per_GPa": 4.6, "kinetic_energy_and_motion": "O 97%"}, {"frequency_cm-1": 525, "symmetry": "Eg", "allowed_in": "Raman", "gruneisen_parameter": 1.39, "slope_cm-1_per_GPa": 4.5, "kinetic_energy_and_motion": "O 100%"}, {"frequency_cm-1": 533, "symmetry": "Au", "allowed_in": "infrared", "gruneisen_parameter": 1.14, "slope_cm-1_per_GPa": 3.7, "kinetic_energy_and_motion": "O 96%"}, {"frequency_cm-1": 545, "symmetry": "Eu", "allowed_in": "infrared", "gruneisen_parameter": 1.39, "slope_cm-1_per_GPa": 4.7, "kinetic_energy_and_motion": "O 98%"}, {"frequency_cm-1": 592, "symmetry": "Eg", "allowed_in": "Raman", "gruneisen_parameter": 1.4, "slope_cm-1_per_GPa": 5.1, "kinetic_energy_and_motion": "O 99%; stretches Nb–O"}, {"frequency_cm-1": 739, "symmetry": "Ag", "allowed_in": "Raman", "gruneisen_parameter": 1.17, "slope_cm-1_per_GPa": 5.3, "kinetic_energy_and_motion": "O 100%; stretches Nb–O"}], "bulk_modulus_GPa": 162, "percent_change_of_axes_for_1_percent_of_volume": {"a": 0.33, "c": 0.34}}, "structure": {"cell": {"a": 9.782, "c": 9.305}, "sites": [["Y", "18f", 0.0492, 0.2603, 0.6498], ["Nb", "3a", 0, 0, 0], ["O", "18f", 0.0363, 0.2231, 0.4004], ["O", "18f", 0.0399, 0.1922, 0.889]], "relaxed_in": "r²SCAN", "starting_structure": "a calculated one from the Alexandria database"}, "ground_state": {"method": "r²SCAN", "program": "dft", "energy_above_hull_meV_per_atom": 30, "magnetic_order": "ferromagnetic"}, "notes_on_the_results": {"notes": ["In frozen waves, with the same functional and other k-points, the mode nearest to the one at 82 cm⁻¹ lies at 115, so that frequency is doubtful.", "If it's really a metal, free electrons largely hide the infrared lines.", "A separate calculation of its harmonic spectrum, by frozen waves, found no imaginary mode at its own wavevectors.", "The remaining notes are on the crystal's structure and ground state.", "The ground state's Fermi level lies about 0.1 eV below a gap of about 3.9 eV, with 1 hole between them for every 19 atoms. The crystal's carriers and moments are those of holes in its anions' p bands. A functional without exact exchange spreads such holes too far, and so can a hybrid on the same symmetric structure. A real crystal would probably trap them, on single anions or in bonds between two, and not be a magnetic metal."]}, "run_times": {"this_property": ["r²SCAN relaxation in a fixed cell, 5 runs (19 atoms, 325 k-points, spin-polarised): from 22 s (2 steps) to 43 s (4 steps) on 16 vCPUs, summing to 2.6 min.", "r²SCAN finite-difference Γ-point phonons with their ground state, 3 runs (19 atoms, 325 k-points, spin-polarised): 25 to 27 min each on 16 vCPUs, summing to 78 min.", "Together these used 22 vCPU-hours."]}}